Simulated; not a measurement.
{"series": "on amorphous SiO₂ with 4.1 OH per nm²: SiL₄ binds at O–H and loses L as HL", "what_changes": "the ligand L", "about": "These values are gathered from the members' own records, and the series may have further members that aren't given here. A pair of members is compared in the methods that have both. The methods disagree on it if two put it in opposite orders, each by more than any stated margin, and it's otherwise too close to tell if one is within that margin. Signs are counted likewise. A percentage is null where the mean size is within the margin. Agreement between methods doesn't show that they're right.", "quantities": [{"quantity": "the barrier from the lowest earlier minimum on the surface to the saddle, in eV", "methods_and_checks": ["Plane-wave PAW DFT on slabs in VASP 6.6.1, with no zero-point terms. A learned potential proposed the structures, r²SCAN+rVV10 converged them, and any other method is a single point on those. This sort of step missed our check against measurements. Against 4 measured apparent activation energies, of silanes with silica's OH and of water with Al–CH₃, with zero-point terms added, r²SCAN+rVV10 was off by 0.27 eV on average (31% of their mean size), and too low in 2. On the same structures the error was 0.26 eV (30%) in HSE06-D3(BJ), 0.28 eV (33%) in rev-vdW-DF2, 0.48 eV (56%) in RPBE. Of 5 differences over 0.3 eV between those cases, r²SCAN+rVV10 had the right sign in 3, and was off by 0.45 eV (55%) on average. One reference was measured in supercritical CO₂, and one is our slope through two measured rates. No barrier of a metal precursor, or on a nitride, was checked. As a rough test of energies, one molecule's ligand exchanges in r²SCAN+rVV10 released this share of a whole cycle's measured heat, which includes the film's condensation: 72% for Al₂O₃. These checks, and any counts of repeated searches, are from calculations in our DFT code, another code. On our DFT code's structures for 81 cases, VASP's barriers and energies differed from that code's by a mean 0.016 eV in r²SCAN+rVV10 (1.4% of their mean size), by 0.009 eV or less in HSE06-D3(BJ) and RPBE (under 1%), and by 0.031 eV in rev-vdW-DF2 (3%). In the 38 quickest of 64 cases that were repeated whole, r²SCAN+rVV10's values differed by a median 0.013 eV (1%). But three of those searches ended with another path or site, and had values up to fourfold, or 1.5 eV, apart. RPBE has no dispersion term, so can put a state that dispersion binds, as it does a large adsorbed molecule, far too high. The methods' agreement is therefore also counted without it. A value “on a cluster” is a hybrid's on the slab, corrected to the named method on a cluster that is cut from it, and so isn't independent of that hybrid's."], "members": [{"member": "I", "note": "It lies at whichever site of one amorphous patch its own search chose, so a difference from another member can be that of their sites.", "r²SCAN+rVV10": 1.21, "HSE06-D3(BJ)": 1.42, "rev-vdW-DF2": 1.18, "RPBE": 0.89, "ωB97M-V on a cluster": 1.44}, {"member": "Me", "note": "It lies at whichever site of one amorphous patch its own search chose, so a difference from another member can be that of their sites.", "r²SCAN+rVV10": 1.57, "CCSD(T) on a cluster": 1.79, "HSE06-D3(BJ)": 1.71, "rev-vdW-DF2": 1.38, "RPBE": 1.49, "ωB97M-V on a cluster": 1.67}, {"member": "NCO", "note": "Its own record lists a doubt. It lies at whichever site of one amorphous patch its own search chose, so a difference from another member can be that of their sites.", "r²SCAN+rVV10": 1.34, "HSE06-D3(BJ)": 1.41, "rev-vdW-DF2": 1.25, "RPBE": 0.77, "ωB97M-V on a cluster": 1.48}, {"member": "NMe₂", "note": "Only a later part of the step has a saddle."}], "agreement": {"margin": 0.03, "all methods but RPBE and ωB97M-V on a cluster and CCSD(T) on a cluster": {"on_each_member's_sign": {"agree": 3, "disagree": 0}, "on_each_pair's_order": {"agree": 2, "disagree": 0, "too_close_to_tell": 1}}, "all methods": {"on_each_member's_sign": {"agree": 3, "disagree": 0}, "on_each_pair's_order": {"agree": 2, "disagree": 1}}, "HSE06-D3(BJ) against r²SCAN+rVV10": {"on_each_member's_sign": {"agree": 3, "disagree": 0}, "on_each_pair's_order": {"agree": 2, "disagree": 0, "too_close_to_tell": 1}, "mean_difference": 0.14, "mean_absolute_difference_as_percent_of_the_mean_size": 10.2, "mean_absolute_difference_in_changes_between_members_as_percent_of_their_mean_size": 38.9}, "rev-vdW-DF2 against r²SCAN+rVV10": {"on_each_member's_sign": {"agree": 3, "disagree": 0}, "on_each_pair's_order": {"agree": 3, "disagree": 0}, "mean_difference": -0.103, "mean_absolute_difference_as_percent_of_the_mean_size": 7.5, "mean_absolute_difference_in_changes_between_members_as_percent_of_their_mean_size": 44.4}, "RPBE against r²SCAN+rVV10": {"on_each_member's_sign": {"agree": 3, "disagree": 0}, "on_each_pair's_order": {"agree": 2, "disagree": 1}, "mean_difference": -0.323, "mean_absolute_difference_as_percent_of_the_mean_size": 23.5, "mean_absolute_difference_in_changes_between_members_as_percent_of_their_mean_size": 136.1}, "ωB97M-V on a cluster against r²SCAN+rVV10": {"on_each_member's_sign": {"agree": 3, "disagree": 0}, "on_each_pair's_order": {"agree": 3, "disagree": 0}, "mean_difference": 0.157, "mean_absolute_difference_as_percent_of_the_mean_size": 11.4, "mean_absolute_difference_in_changes_between_members_as_percent_of_their_mean_size": 36.1}}}, {"quantity": "the largest rise on the whole way from the reactants to the products, any desorption included, in eV", "methods_and_checks": ["Plane-wave PAW DFT on slabs in VASP 6.6.1, with no zero-point terms. A learned potential proposed the structures, r²SCAN+rVV10 converged them, and any other method is a single point on those. This sort of step missed our check against measurements. Against 4 measured apparent activation energies, of silanes with silica's OH and of water with Al–CH₃, with zero-point terms added, r²SCAN+rVV10 was off by 0.27 eV on average (31% of their mean size), and too low in 2. On the same structures the error was 0.26 eV (30%) in HSE06-D3(BJ), 0.28 eV (33%) in rev-vdW-DF2, 0.48 eV (56%) in RPBE. Of 5 differences over 0.3 eV between those cases, r²SCAN+rVV10 had the right sign in 3, and was off by 0.45 eV (55%) on average. One reference was measured in supercritical CO₂, and one is our slope through two measured rates. No barrier of a metal precursor, or on a nitride, was checked. As a rough test of energies, one molecule's ligand exchanges in r²SCAN+rVV10 released this share of a whole cycle's measured heat, which includes the film's condensation: 72% for Al₂O₃. These checks, and any counts of repeated searches, are from calculations in our DFT code, another code. On our DFT code's structures for 81 cases, VASP's barriers and energies differed from that code's by a mean 0.016 eV in r²SCAN+rVV10 (1.4% of their mean size), by 0.009 eV or less in HSE06-D3(BJ) and RPBE (under 1%), and by 0.031 eV in rev-vdW-DF2 (3%). In the 38 quickest of 64 cases that were repeated whole, r²SCAN+rVV10's values differed by a median 0.013 eV (1%). But three of those searches ended with another path or site, and had values up to fourfold, or 1.5 eV, apart. RPBE has no dispersion term, so can put a state that dispersion binds, as it does a large adsorbed molecule, far too high. The methods' agreement is therefore also counted without it. A value “on a cluster” is a hybrid's on the slab, corrected to the named method on a cluster that is cut from it, and so isn't independent of that hybrid's."], "members": [{"member": "I", "note": "It lies at whichever site of one amorphous patch its own search chose, so a difference from another member can be that of their sites.", "r²SCAN+rVV10": 1.21, "HSE06-D3(BJ)": 1.42, "rev-vdW-DF2": 1.18, "RPBE": 1.45, "ωB97M-V on a cluster": 1.44}, {"member": "Me", "note": "It lies at whichever site of one amorphous patch its own search chose, so a difference from another member can be that of their sites.", "r²SCAN+rVV10": 1.57, "CCSD(T) on a cluster": 1.79, "HSE06-D3(BJ)": 1.71, "rev-vdW-DF2": 1.38, "RPBE": 1.86, "ωB97M-V on a cluster": 1.67}, {"member": "NCO", "note": "Its own record lists a doubt. It lies at whichever site of one amorphous patch its own search chose, so a difference from another member can be that of their sites.", "r²SCAN+rVV10": 1.34, "HSE06-D3(BJ)": 1.41, "rev-vdW-DF2": 1.25, "RPBE": 1.27, "ωB97M-V on a cluster": 1.48}, {"member": "NMe₂", "note": "Only a later part of the step has a saddle."}], "agreement": {"margin": 0.03, "all methods but RPBE and ωB97M-V on a cluster and CCSD(T) on a cluster": {"on_each_member's_sign": {"agree": 3, "disagree": 0}, "on_each_pair's_order": {"agree": 2, "disagree": 0, "too_close_to_tell": 1}}, "all methods": {"on_each_member's_sign": {"agree": 3, "disagree": 0}, "on_each_pair's_order": {"agree": 2, "disagree": 1}}, "HSE06-D3(BJ) against r²SCAN+rVV10": {"on_each_member's_sign": {"agree": 3, "disagree": 0}, "on_each_pair's_order": {"agree": 2, "disagree": 0, "too_close_to_tell": 1}, "mean_difference": 0.14, "mean_absolute_difference_as_percent_of_the_mean_size": 10.2, "mean_absolute_difference_in_changes_between_members_as_percent_of_their_mean_size": 38.9}, "rev-vdW-DF2 against r²SCAN+rVV10": {"on_each_member's_sign": {"agree": 3, "disagree": 0}, "on_each_pair's_order": {"agree": 3, "disagree": 0}, "mean_difference": -0.103, "mean_absolute_difference_as_percent_of_the_mean_size": 7.5, "mean_absolute_difference_in_changes_between_members_as_percent_of_their_mean_size": 44.4}, "RPBE against r²SCAN+rVV10": {"on_each_member's_sign": {"agree": 3, "disagree": 0}, "on_each_pair's_order": {"agree": 2, "disagree": 1}, "mean_difference": 0.153, "mean_absolute_difference_as_percent_of_the_mean_size": 14.6, "mean_absolute_difference_in_changes_between_members_as_percent_of_their_mean_size": 100.0}, "ωB97M-V on a cluster against r²SCAN+rVV10": {"on_each_member's_sign": {"agree": 3, "disagree": 0}, "on_each_pair's_order": {"agree": 3, "disagree": 0}, "mean_difference": 0.157, "mean_absolute_difference_as_percent_of_the_mean_size": 11.4, "mean_absolute_difference_in_changes_between_members_as_percent_of_their_mean_size": 36.1}}}, {"quantity": "the saddle's energy from the gas, in eV", "methods_and_checks": ["Plane-wave PAW DFT on slabs in VASP 6.6.1, with no zero-point terms. A learned potential proposed the structures, r²SCAN+rVV10 converged them, and any other method is a single point on those. This sort of step missed our check against measurements. Against 4 measured apparent activation energies, of silanes with silica's OH and of water with Al–CH₃, with zero-point terms added, r²SCAN+rVV10 was off by 0.27 eV on average (31% of their mean size), and too low in 2. On the same structures the error was 0.26 eV (30%) in HSE06-D3(BJ), 0.28 eV (33%) in rev-vdW-DF2, 0.48 eV (56%) in RPBE. Of 5 differences over 0.3 eV between those cases, r²SCAN+rVV10 had the right sign in 3, and was off by 0.45 eV (55%) on average. One reference was measured in supercritical CO₂, and one is our slope through two measured rates. No barrier of a metal precursor, or on a nitride, was checked. As a rough test of energies, one molecule's ligand exchanges in r²SCAN+rVV10 released this share of a whole cycle's measured heat, which includes the film's condensation: 72% for Al₂O₃. These checks, and any counts of repeated searches, are from calculations in our DFT code, another code. On our DFT code's structures for 81 cases, VASP's barriers and energies differed from that code's by a mean 0.016 eV in r²SCAN+rVV10 (1.4% of their mean size), by 0.009 eV or less in HSE06-D3(BJ) and RPBE (under 1%), and by 0.031 eV in rev-vdW-DF2 (3%). In the 38 quickest of 64 cases that were repeated whole, r²SCAN+rVV10's values differed by a median 0.013 eV (1%). But three of those searches ended with another path or site, and had values up to fourfold, or 1.5 eV, apart. RPBE has no dispersion term, so can put a state that dispersion binds, as it does a large adsorbed molecule, far too high. The methods' agreement is therefore also counted without it. A value “on a cluster” is a hybrid's on the slab, corrected to the named method on a cluster that is cut from it, and so isn't independent of that hybrid's."], "members": [{"member": "I", "note": "It lies at whichever site of one amorphous patch its own search chose, so a difference from another member can be that of their sites.", "r²SCAN+rVV10": 0.42, "HSE06-D3(BJ)": 0.27, "rev-vdW-DF2": 0.4, "RPBE": 1.45, "ωB97M-V on a cluster": 0.32}, {"member": "Me", "note": "It lies at whichever site of one amorphous patch its own search chose, so a difference from another member can be that of their sites.", "r²SCAN+rVV10": 0.95, "CCSD(T) on a cluster": 1.1, "HSE06-D3(BJ)": 0.99, "rev-vdW-DF2": 0.79, "RPBE": 1.86, "ωB97M-V on a cluster": 0.98}, {"member": "NCO", "note": "Its own record lists a doubt. It lies at whichever site of one amorphous patch its own search chose, so a difference from another member can be that of their sites.", "r²SCAN+rVV10": 0.23, "HSE06-D3(BJ)": 0.26, "rev-vdW-DF2": 0.27, "RPBE": 1.27, "ωB97M-V on a cluster": 0.32}, {"member": "NMe₂", "note": "Only a later part of the step has a saddle."}], "agreement": {"margin": 0.03, "all methods but RPBE and ωB97M-V on a cluster and CCSD(T) on a cluster": {"on_each_member's_sign": {"agree": 3, "disagree": 0}, "on_each_pair's_order": {"agree": 2, "disagree": 0, "too_close_to_tell": 1}}, "all methods": {"on_each_member's_sign": {"agree": 3, "disagree": 0}, "on_each_pair's_order": {"agree": 2, "disagree": 0, "too_close_to_tell": 1}}, "HSE06-D3(BJ) against r²SCAN+rVV10": {"on_each_member's_sign": {"agree": 3, "disagree": 0}, "on_each_pair's_order": {"agree": 2, "disagree": 0, "too_close_to_tell": 1}, "mean_difference": -0.0267, "mean_absolute_difference_as_percent_of_the_mean_size": 13.8, "mean_absolute_difference_in_changes_between_members_as_percent_of_their_mean_size": 26.4}, "rev-vdW-DF2 against r²SCAN+rVV10": {"on_each_member's_sign": {"agree": 3, "disagree": 0}, "on_each_pair's_order": {"agree": 3, "disagree": 0}, "mean_difference": -0.0467, "mean_absolute_difference_as_percent_of_the_mean_size": 13.7, "mean_absolute_difference_in_changes_between_members_as_percent_of_their_mean_size": 27.8}, "RPBE against r²SCAN+rVV10": {"on_each_member's_sign": {"agree": 3, "disagree": 0}, "on_each_pair's_order": {"agree": 3, "disagree": 0}, "mean_difference": 0.993, "mean_absolute_difference_as_percent_of_the_mean_size": 186.3, "mean_absolute_difference_in_changes_between_members_as_percent_of_their_mean_size": 18.1}, "ωB97M-V on a cluster against r²SCAN+rVV10": {"on_each_member's_sign": {"agree": 3, "disagree": 0}, "on_each_pair's_order": {"agree": 2, "disagree": 0, "too_close_to_tell": 1}, "mean_difference": 0.00667, "mean_absolute_difference_as_percent_of_the_mean_size": 13.8, "mean_absolute_difference_in_changes_between_members_as_percent_of_their_mean_size": 26.4}}}, {"quantity": "the adsorption energy, in eV", "methods_and_checks": ["Plane-wave PAW DFT on slabs in VASP 6.6.1, with no zero-point terms. A learned potential proposed the structures, r²SCAN+rVV10 converged them, and any other method is a single point on those. This sort of step missed our check against measurements. Against 4 measured apparent activation energies, of silanes with silica's OH and of water with Al–CH₃, with zero-point terms added, r²SCAN+rVV10 was off by 0.27 eV on average (31% of their mean size), and too low in 2. On the same structures the error was 0.26 eV (30%) in HSE06-D3(BJ), 0.28 eV (33%) in rev-vdW-DF2, 0.48 eV (56%) in RPBE. Of 5 differences over 0.3 eV between those cases, r²SCAN+rVV10 had the right sign in 3, and was off by 0.45 eV (55%) on average. One reference was measured in supercritical CO₂, and one is our slope through two measured rates. No barrier of a metal precursor, or on a nitride, was checked. As a rough test of energies, one molecule's ligand exchanges in r²SCAN+rVV10 released this share of a whole cycle's measured heat, which includes the film's condensation: 72% for Al₂O₃. These checks, and any counts of repeated searches, are from calculations in our DFT code, another code. On our DFT code's structures for 81 cases, VASP's barriers and energies differed from that code's by a mean 0.016 eV in r²SCAN+rVV10 (1.4% of their mean size), by 0.009 eV or less in HSE06-D3(BJ) and RPBE (under 1%), and by 0.031 eV in rev-vdW-DF2 (3%). In the 38 quickest of 64 cases that were repeated whole, r²SCAN+rVV10's values differed by a median 0.013 eV (1%). But three of those searches ended with another path or site, and had values up to fourfold, or 1.5 eV, apart. RPBE has no dispersion term, so can put a state that dispersion binds, as it does a large adsorbed molecule, far too high. The methods' agreement is therefore also counted without it. A value “on a cluster” is a hybrid's on the slab, corrected to the named method on a cluster that is cut from it, and so isn't independent of that hybrid's."], "members": [{"member": "I", "note": "It lies at whichever site of one amorphous patch its own search chose, so a difference from another member can be that of their sites.", "r²SCAN+rVV10": -0.79, "HSE06-D3(BJ)": -1.15, "rev-vdW-DF2": -0.78, "RPBE": 0.56, "ωB97M-V on a cluster": -1.11}, {"member": "Me", "note": "It lies at whichever site of one amorphous patch its own search chose, so a difference from another member can be that of their sites.", "r²SCAN+rVV10": -0.62, "CCSD(T) on a cluster": -0.69, "HSE06-D3(BJ)": -0.71, "rev-vdW-DF2": -0.59, "RPBE": 0.37, "ωB97M-V on a cluster": -0.7}, {"member": "NCO", "note": "Its own record lists a doubt. It lies at whichever site of one amorphous patch its own search chose, so a difference from another member can be that of their sites.", "r²SCAN+rVV10": -1.11, "HSE06-D3(BJ)": -1.15, "rev-vdW-DF2": -0.98, "RPBE": 0.5, "ωB97M-V on a cluster": -1.15}, {"member": "NMe₂", "note": "Its own record lists a doubt. Its path starts with one bond already parted, for which no saddle was located. Its barrier is out of a deeper well, in which a bond has already changed. It lies at whichever site of one amorphous patch its own search chose, so a difference from another member can be that of their sites.", "r²SCAN+rVV10": -1.15, "HSE06-D3(BJ)": -1.22, "rev-vdW-DF2": -1.1, "RPBE": 0.4, "ωB97M-V on a cluster": -1.22}], "agreement": {"margin": 0.03, "all methods but RPBE and ωB97M-V on a cluster and CCSD(T) on a cluster": {"on_each_member's_sign": {"agree": 4, "disagree": 0}, "on_each_pair's_order": {"agree": 5, "disagree": 0, "too_close_to_tell": 1}}, "all methods": {"on_each_member's_sign": {"agree": 0, "disagree": 4}, "on_each_pair's_order": {"agree": 2, "disagree": 2, "too_close_to_tell": 2}}, "HSE06-D3(BJ) against r²SCAN+rVV10": {"on_each_member's_sign": {"agree": 4, "disagree": 0}, "on_each_pair's_order": {"agree": 5, "disagree": 0, "too_close_to_tell": 1}, "mean_difference": -0.14, "mean_absolute_difference_as_percent_of_the_mean_size": 15.3, "mean_absolute_difference_in_changes_between_members_as_percent_of_their_mean_size": 51.3}, "rev-vdW-DF2 against r²SCAN+rVV10": {"on_each_member's_sign": {"agree": 4, "disagree": 0}, "on_each_pair's_order": {"agree": 6, "disagree": 0}, "mean_difference": 0.055, "mean_absolute_difference_as_percent_of_the_mean_size": 6.0, "mean_absolute_difference_in_changes_between_members_as_percent_of_their_mean_size": 19.9}, "RPBE against r²SCAN+rVV10": {"on_each_member's_sign": {"agree": 0, "disagree": 4}, "on_each_pair's_order": {"agree": 3, "disagree": 2, "too_close_to_tell": 1}, "mean_difference": 1.38, "mean_absolute_difference_as_percent_of_the_mean_size": 149.9, "mean_absolute_difference_in_changes_between_members_as_percent_of_their_mean_size": 107.9}, "ωB97M-V on a cluster against r²SCAN+rVV10": {"on_each_member's_sign": {"agree": 4, "disagree": 0}, "on_each_pair's_order": {"agree": 6, "disagree": 0}, "mean_difference": -0.127, "mean_absolute_difference_as_percent_of_the_mean_size": 13.9, "mean_absolute_difference_in_changes_between_members_as_percent_of_their_mean_size": 44.5}}}, {"quantity": "the reaction energy, in eV", "methods_and_checks": ["Plane-wave PAW DFT on slabs in VASP 6.6.1, with no zero-point terms. A learned potential proposed the structures, r²SCAN+rVV10 converged them, and any other method is a single point on those. This sort of step missed our check against measurements. Against 4 measured apparent activation energies, of silanes with silica's OH and of water with Al–CH₃, with zero-point terms added, r²SCAN+rVV10 was off by 0.27 eV on average (31% of their mean size), and too low in 2. On the same structures the error was 0.26 eV (30%) in HSE06-D3(BJ), 0.28 eV (33%) in rev-vdW-DF2, 0.48 eV (56%) in RPBE. Of 5 differences over 0.3 eV between those cases, r²SCAN+rVV10 had the right sign in 3, and was off by 0.45 eV (55%) on average. One reference was measured in supercritical CO₂, and one is our slope through two measured rates. No barrier of a metal precursor, or on a nitride, was checked. As a rough test of energies, one molecule's ligand exchanges in r²SCAN+rVV10 released this share of a whole cycle's measured heat, which includes the film's condensation: 72% for Al₂O₃. These checks, and any counts of repeated searches, are from calculations in our DFT code, another code. On our DFT code's structures for 81 cases, VASP's barriers and energies differed from that code's by a mean 0.016 eV in r²SCAN+rVV10 (1.4% of their mean size), by 0.009 eV or less in HSE06-D3(BJ) and RPBE (under 1%), and by 0.031 eV in rev-vdW-DF2 (3%). In the 38 quickest of 64 cases that were repeated whole, r²SCAN+rVV10's values differed by a median 0.013 eV (1%). But three of those searches ended with another path or site, and had values up to fourfold, or 1.5 eV, apart. RPBE has no dispersion term, so can put a state that dispersion binds, as it does a large adsorbed molecule, far too high. The methods' agreement is therefore also counted without it. A value “on a cluster” is a hybrid's on the slab, corrected to the named method on a cluster that is cut from it, and so isn't independent of that hybrid's."], "members": [{"member": "I", "note": "It lies at whichever site of one amorphous patch its own search chose, so a difference from another member can be that of their sites.", "r²SCAN+rVV10": -0.79, "HSE06-D3(BJ)": -0.92, "rev-vdW-DF2": -0.7, "RPBE": -0.04}, {"member": "Me", "note": "In RPBE another of its products lies lower. It lies at whichever site of one amorphous patch its own search chose, so a difference from another member can be that of their sites.", "r²SCAN+rVV10": -1.62, "HSE06-D3(BJ)": -1.61, "rev-vdW-DF2": -1.52, "RPBE": -0.95}, {"member": "NCO", "note": "Its own record lists a doubt. It lies at whichever site of one amorphous patch its own search chose, so a difference from another member can be that of their sites.", "r²SCAN+rVV10": -0.81, "HSE06-D3(BJ)": -0.87, "rev-vdW-DF2": -0.73, "RPBE": -0.04}, {"member": "NMe₂", "note": "Its own record lists a doubt. Its barrier is out of a deeper well, in which a bond has already changed. It lies at whichever site of one amorphous patch its own search chose, so a difference from another member can be that of their sites.", "r²SCAN+rVV10": -1.61, "HSE06-D3(BJ)": -1.62, "rev-vdW-DF2": -1.5, "RPBE": -0.78}], "agreement": {"margin": 0.03, "all methods but RPBE": {"on_each_member's_sign": {"agree": 4, "disagree": 0}, "on_each_pair's_order": {"agree": 4, "disagree": 0, "too_close_to_tell": 2}}, "all methods": {"on_each_member's_sign": {"agree": 4, "disagree": 0}, "on_each_pair's_order": {"agree": 4, "disagree": 0, "too_close_to_tell": 2}}, "HSE06-D3(BJ) against r²SCAN+rVV10": {"on_each_member's_sign": {"agree": 4, "disagree": 0}, "on_each_pair's_order": {"agree": 4, "disagree": 0, "too_close_to_tell": 2}, "mean_difference": -0.0475, "mean_absolute_difference_as_percent_of_the_mean_size": 4.3, "mean_absolute_difference_in_changes_between_members_as_percent_of_their_mean_size": 14.3}, "rev-vdW-DF2 against r²SCAN+rVV10": {"on_each_member's_sign": {"agree": 4, "disagree": 0}, "on_each_pair's_order": {"agree": 4, "disagree": 0, "too_close_to_tell": 2}, "mean_difference": 0.095, "mean_absolute_difference_as_percent_of_the_mean_size": 7.9, "mean_absolute_difference_in_changes_between_members_as_percent_of_their_mean_size": 3.0}, "RPBE against r²SCAN+rVV10": {"on_each_member's_sign": {"agree": 4, "disagree": 0}, "on_each_pair's_order": {"agree": 4, "disagree": 0, "too_close_to_tell": 2}, "mean_difference": 0.755, "mean_absolute_difference_as_percent_of_the_mean_size": 62.5, "mean_absolute_difference_in_changes_between_members_as_percent_of_their_mean_size": 15.2}}}]}